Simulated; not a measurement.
{"material": "AlN with Mg on 33.3% of the cation sites and Ta on 16.7% of the cation sites, stress-free", "wanted": "its permittivity, stiffness and piezoelectric constants", "series": ["AlN with 16 Mg on cation sites and 8 X on cation sites, in a cell of 48 formula units, stress-free: the element X changes", "AlN with 2n Mg on cation sites and n Ta on cation sites, in a cell of 48 formula units, stress-free: the number n changes", "AlN with 16 X on cation sites and 8 Ta on cation sites, in a cell of 48 formula units, stress-free: the element X changes"], "method": "Plane-wave PAW DFT in our DFT code, at 0 K, in a neutral periodic cell of 48 formula units, Al24Mg16Ta8N48, with a smooth cutoff centred at 570 eV (510 in HSE06). Structures were searched with the learned potential PET-MAD, and relaxed on the forces of r²SCAN+rVV10. The cations are in one fixed quasi-random arrangement. The cell's a and c are relaxed, and it keeps its hexagonal shape. Values in r²SCAN, PBEsol, LDA and HSE06 are each relaxed again in that functional, on its own lattice. Gaps are between the last filled and the first empty level on four k-points that include Γ, after a search for lower electronic states. Optical permittivities and Born charges are by perturbation theory, on k-points that our DFT code refines. The ions' harmonic response, the stiffness and the Berry phases are by finite differences on the k-point (¼, ¼, ¼), and in HSE06 on those four points.", "definitions": "Permittivities are relative and at fixed strain, stiffnesses are at fixed field, and piezoelectric constants are the proper ones. All are those of one domain, with no part from moving walls, hopping defects or a change of phase. Axis 3 is c, from a cation to the anion that it bonds along c, and the tensors are averaged about it. d33f = e33/C33 and e31f = e31 − e33·C13/C33 are a clamped film's, kt² = e33²/(e33² + ε₀·ε33·C33), and the sound speed is the longitudinal one at open circuit. The effective polar frequency is that at which one vibration with all the Born charges' strength would give the ions' part of the permittivity. The shifts are means along axis 3, for a field or a strain along it, and linearity is tested only there. Coordinations are Hoppe's effective ones.", "known_errors": ["Mean errors of r²SCAN+rVV10 against measurements at room temperature, with marks that were set beforehand: undoped wurtzites' stiffness, 5% on 15 values (mark 10%); undoped wurtzites' piezoelectric constants, 17% on 6 values (mark 20%); undoped wurtzites' static permittivity, 8% on 5 values (mark 15%); AlScN's stiffness, 5% on 14 values (mark 10%) and 8% on 6 changes with doping (mark 50%); AlScN's piezoelectric constants e, 10% on 11 values (mark 20%) and 22% on 2 changes with doping (mark 50%); AlScN's piezoelectric constants d, 13% on 7 values (mark 30%); d33 in wurtzite alloys other than AlScN, 57% on 4 values (mark 30%), which misses; their gain in d33, 37% on 6 changes with doping (mark 50%); AlN alloys' coupling, 36% on 7 values (mark 30%) and 65% on 2 changes with doping (mark 50%), which misses; AlN alloys' sound speed, 6% on 5 values (mark 7%) and 20% on 3 changes with doping (mark 50%); AlN alloys' static permittivity, 19% on 8 values (mark 20%); wurtzites' optical permittivity, 12% on 11 values (mark 10%) and 37% on 5 changes with doping (mark 50%), which misses.", "For AlN and its alloys alone, the sizes were off by these amounts: static permittivity −35 to +15% (9 values); constants e −13 to +24% (14 values); constants d −22 to +28% (9 values); coupling −4 to +94% (7 values); stiffness −16 to +14% (19 values); optical permittivity −6 to −3% (3 values).", "Most alloys' measured values are films' or resonators', and laboratories differ by up to about half, so that error may not all be the method's. Strained films, GaN's piezoelectric constants and hosts other than AlN, GaN and ZnO weren't checked against measurements.", "Against denser k-meshes, in three alloys, the semilocal permittivities, stiffnesses and e33 moved by 0.2% at most, and the shears' e by under 2%.", "In 8 polar cells VASP, along our DFT code's patterns of shifts, differed on average by 12.6% in the ions' part of ε33, 1.2% in e33 and 0.3% in C33.", "In 12 nitride alloys, the standard deviation between two or three quasi-random arrangements was 0 to 8% in e33, 1 to 12% in d33f and 0 to 5% in ε33."], "doubts": ["Some of these results are doubtful; see the notes after them."], "phases": {"wurtzite": {"static_permittivity_33": {"r²SCAN+rVV10": 13.02, "r²SCAN": 12.66, "PBEsol": 14.65, "HSE06": 12.84}, "static_permittivity_11": {"r²SCAN+rVV10": 9.18, "r²SCAN": 9.21, "PBEsol": 9.84, "HSE06": 9.1}, "optical_permittivity_33": {"r²SCAN+rVV10": 5.39, "r²SCAN": 5.34, "PBEsol": 6.01, "HSE06": 5.08}, "optical_permittivity_11": {"r²SCAN+rVV10": 4.95, "r²SCAN": 4.92, "PBEsol": 5.44, "HSE06": 4.72}, "e33_C_per_m2": {"r²SCAN+rVV10": 3.06, "r²SCAN": 2.78, "PBEsol": 3.41, "HSE06": 2.96}, "e31_C_per_m2": {"r²SCAN+rVV10": -0.59, "r²SCAN": -0.56, "PBEsol": -0.61, "HSE06": -0.55}, "e15_C_per_m2": {"r²SCAN+rVV10": -0.19, "r²SCAN": -0.18, "PBEsol": -0.19, "HSE06": -0.18}, "d33_pm_per_V": {"r²SCAN+rVV10": 42.5, "r²SCAN": 32.9, "PBEsol": 77.2, "HSE06": 40.1}, "d31_pm_per_V": {"r²SCAN+rVV10": -13.0, "r²SCAN": -10.1, "PBEsol": -23.3, "HSE06": -12.1}, "d15_pm_per_V": {"r²SCAN+rVV10": -2.0, "r²SCAN": -1.9, "PBEsol": -2.2, "HSE06": -1.8}, "d33f_pm_per_V": {"r²SCAN+rVV10": 21.69, "r²SCAN": 18.3, "PBEsol": 30.65, "HSE06": 21.16}, "e31f_C_per_m2": {"r²SCAN+rVV10": -3.04, "r²SCAN": -2.55, "PBEsol": -4.01, "HSE06": -2.87}, "thickness_coupling_kt2_percent": {"r²SCAN+rVV10": 36.5, "r²SCAN": 31.2, "PBEsol": 44.6, "HSE06": 35.5}, "C33_GPa": {"r²SCAN+rVV10": 141, "r²SCAN": 152, "PBEsol": 111, "HSE06": 140}, "C11_GPa": {"r²SCAN+rVV10": 284, "r²SCAN": 282, "PBEsol": 265, "HSE06": 282}, "C12_GPa": {"r²SCAN+rVV10": 132, "r²SCAN": 127, "PBEsol": 129, "HSE06": 129}, "C13_GPa": {"r²SCAN+rVV10": 113, "r²SCAN": 109, "PBEsol": 111, "HSE06": 110}, "C44_GPa": {"r²SCAN+rVV10": 96, "r²SCAN": 94, "PBEsol": 89, "HSE06": 96}, "sound_speed_along_c_km_per_s": {"r²SCAN+rVV10": 6.87, "r²SCAN": 6.87, "PBEsol": 6.54, "HSE06": 6.81}, "gap_eV": {"r²SCAN+rVV10": 1.82, "r²SCAN": 1.82, "PBEsol": 1.58, "HSE06": 2.74}, "lattice_constants_A": {"r²SCAN+rVV10": [3.277, 4.992], "r²SCAN": [3.279, 5.022], "PBEsol": [3.292, 4.968], "HSE06": [3.28, 4.999]}, "no_value": {"LDA": "It flattened into the non-polar layered structure. It ended with a mean buckling of -0.01 Å, 24 columns flat, and its atoms 0.10 Å rms sideways from their sites."}, "what_explains_them_in_r²SCAN+rVV10": {"c_over_a": 1.523, "mean_u": 0.395, "least_and_most_buckling_of_a_column_A": [0.36, 0.69], "volume_per_cation_site_A3": 23.22, "density_g_per_cm3": 4.702, "by_element": {"Al": {"coordination": 3.8, "bond_A": 1.898, "bader_charge_e": 2.49, "born_charge_11_33_e": [2.67, 2.8], "shift_against_N_pm_per_MV_per_cm": 0.28, "shift_against_N_pm_per_percent_of_strain": 1.14}, "Ta": {"coordination": 3.9, "bond_A": 1.951, "bader_charge_e": 2.5, "born_charge_11_33_e": [3.84, 4.48], "shift_against_N_pm_per_MV_per_cm": 0.43, "shift_against_N_pm_per_percent_of_strain": 2.69}, "Mg": {"coordination": 3.9, "bond_A": 2.05, "bader_charge_e": 1.7, "born_charge_11_33_e": [1.81, 2.05], "shift_against_N_pm_per_MV_per_cm": 0.35, "shift_against_N_pm_per_percent_of_strain": 1.62}, "N": {"coordination": 3.8, "bond_A": 1.949, "bader_charge_e": -2.23, "born_charge_11_33_e": [-2.58, -2.83]}}, "largest_shear_stress_that_the_held_shape_leaves_GPa": 0.4, "effective_polar_frequency_11_33_per_cm": [596, 481], "ions'_part_of_the_permittivity_33": {"linear": 7.62, "between fields of ±1 MV/cm": 7.61}, "with_the_ions_clamped": {"e33_C_per_m2": -0.36, "C33_GPa": 379}, "ions'_part_of_e33_C_per_m2": {"linear": 3.42, "between strains of ±0.5%": 3.43}}}}, "changes": {"from": "AlN, stress-free", "the wurtzite phase's static permittivity along c": {"r²SCAN+rVV10": 3.87, "r²SCAN": 3.49, "PBEsol": 4.86, "HSE06": 3.69, "methods_agree_on_the_sign": "yes"}, "the wurtzite phase's e33, in C/m²": {"r²SCAN+rVV10": 1.55, "r²SCAN": 1.32, "PBEsol": 1.82, "HSE06": 1.43, "methods_agree_on_the_sign": "yes"}, "the wurtzite phase's d33 with its plane clamped, in pm/V": {"r²SCAN+rVV10": 17.77, "r²SCAN": 14.49, "PBEsol": 26.17, "HSE06": 17.14, "methods_agree_on_the_sign": "yes"}, "the wurtzite phase's thickness coupling kt², in %": {"r²SCAN+rVV10": 29.7, "r²SCAN": 24.8, "PBEsol": 37.0, "HSE06": 28.4, "methods_agree_on_the_sign": "yes"}, "the wurtzite phase's C33, in GPa": {"r²SCAN+rVV10": -243, "r²SCAN": -232, "PBEsol": -243, "HSE06": -241, "methods_agree_on_the_sign": "yes"}}, "r²SCAN+rVV10_structure_of_the_wurtzite_phase": {"cell_A": [[9.832, 0.0, 0.0], [0.0, 11.353, 0.0], [0.0, 0.0, 9.985]], "fractional_positions": {"Al": "0.9895 0.0058 0.9965; 0.1631 0.2511 0.9934; 0.9900 0.0020 0.5031; 0.1655 0.2588 0.5017; 0.9933 0.1741 0.7577; 0.1558 0.4200 0.7591; 0.9957 0.6600 0.2502; 0.9950 0.4879 0.5026; 0.9803 0.6532 0.7544; 0.3359 0.1676 0.2635; 0.5050 0.4162 0.2535; 0.5038 0.2552 0.4986; 0.5033 0.9229 0.2624; 0.5107 0.9176 0.7575; 0.8296 0.2541 0.9867; 0.6676 0.9978 0.5063; 0.8306 0.2545 0.5091; 0.6703 0.1623 0.7609; 0.8298 0.4175 0.7530; 0.6663 0.4940 0.9937; 0.8338 0.9155 0.2531; 0.6749 0.4932 0.5057; 0.8299 0.7486 0.5037; 0.6769 0.6585 0.7636", "Ta": "0.0027 0.1674 0.2456; 0.1592 0.7497 0.4843; 0.1607 0.9214 0.7498; 0.3319 0.1694 0.7395; 0.3359 0.6661 0.2433; 0.3344 0.6645 0.7614; 0.6645 0.1641 0.2416; 0.6749 0.6640 0.2368", "Mg": "0.1608 0.4194 0.2483; 0.9959 0.5002 0.9990; 0.1538 0.7527 0.0030; 0.1699 0.9241 0.2477; 0.3414 0.0046 0.0082; 0.5014 0.2546 0.9928; 0.3409 0.0033 0.4810; 0.5079 0.4198 0.7564; 0.3308 0.4900 0.9960; 0.5110 0.7550 0.9857; 0.3331 0.4878 0.4959; 0.5153 0.7508 0.5035; 0.6701 0.9973 0.9921; 0.8366 0.4214 0.2515; 0.8435 0.7507 0.9911; 0.8265 0.9131 0.7554", "N": "0.9901 0.0048 0.1960; 0.1736 0.2347 0.1883; 0.9977 0.1656 0.4430; 0.1517 0.4109 0.4525; 0.0072 0.0156 0.6911; 0.1571 0.2518 0.6929; 0.9980 0.1696 0.9490; 0.1610 0.4023 0.9418; 0.9971 0.5111 0.2014; 0.1615 0.7446 0.2207; 0.9928 0.6633 0.4492; 0.1485 0.9164 0.4599; 0.9957 0.4952 0.6935; 0.1638 0.7495 0.6870; 0.0055 0.6647 0.9289; 0.1553 0.9315 0.9387; 0.3478 0.0089 0.2195; 0.4964 0.2495 0.2096; 0.3316 0.1855 0.4540; 0.5185 0.4116 0.4439; 0.3324 0.9971 0.6978; 0.5063 0.2399 0.6901; 0.3205 0.1732 0.9270; 0.5081 0.4220 0.9556; 0.3460 0.5022 0.2127; 0.5048 0.7578 0.2061; 0.3321 0.6715 0.4406; 0.5174 0.9194 0.4458; 0.3190 0.5038 0.7064; 0.5064 0.7449 0.7115; 0.3294 0.6701 0.9494; 0.4987 0.9216 0.9363; 0.6696 0.9973 0.2091; 0.8340 0.2447 0.1876; 0.6726 0.1669 0.4408; 0.8329 0.4096 0.4564; 0.6582 0.0074 0.6918; 0.8321 0.2470 0.6969; 0.6762 0.1705 0.9479; 0.8231 0.4095 0.9403; 0.6593 0.4998 0.1929; 0.8421 0.7546 0.2090; 0.6825 0.6553 0.4321; 0.8347 0.9170 0.4483; 0.6790 0.5056 0.6911; 0.8301 0.7392 0.6884; 0.6750 0.6540 0.9528; 0.8458 0.9217 0.9540"}}, "notes_on_the_results": {"doubts": ["The wurtzite phase's softest strain has a modulus of 67 GPa in r²SCAN+rVV10, 76 GPa in r²SCAN, 41 GPa in PBEsol and 69 GPa in HSE06, so the constants d that involve it are uncertain.", "The methods disagree widely on the wurtzite phase's d33 with its plane clamped, in pm/V: from 18.3 to 30.65."]}, "run_times": ["one phase's search with PET-MAD, and its r²SCAN+rVV10 relaxations in our DFT code, 2 runs (96 atoms): 165 to 274 s each on 8 vCPUs (AMD EPYC, Intel Xeon).", "r²SCAN+rVV10 relaxations and responses to fields and strains, for 1 phase, in our DFT code (96 atoms): 80 s on one H200.", "the phases relaxed again in r²SCAN, in our DFT code, with steps from PET-MAD (96 atoms): 65 s on 8 vCPUs (AMD EPYC).", "r²SCAN relaxations and responses to fields and strains, for 1 phase, in our DFT code (96 atoms): 44 s on one H200.", "the phases relaxed again in PBEsol, in our DFT code, with steps from PET-MAD (96 atoms): 111 s on 8 vCPUs (AMD EPYC).", "PBEsol relaxations and responses to fields and strains, for 1 phase, in our DFT code (96 atoms): 51 s on one H200.", "the phases relaxed again in LDA, in our DFT code, with steps from PET-MAD (96 atoms): 171 s on 8 vCPUs (AMD EPYC).", "HSE06 relaxations and responses to fields and strains, for 1 phase, in our DFT code (96 atoms): 167 s on one H200."]}